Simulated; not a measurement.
{"title": "First ligand exchange, on hydroxylated bixbyite In₂O₃(111), with 3.4 bridging OH per nm²: InMe₂(OiPr) monomer binds at O–H and loses Me as CH₄", "sort": "first ligand exchange", "process": "Steps of this sort occur in a precursor's half-cycle of atomic layer deposition. These molecules and this surface are one of many combinations that were calculated for comparison, and need not be a working process.", "equation": "O–H* + InMe₂(OiPr) → O–InMe(OiPr)* + CH₄", "notation": "A star marks what is bound to the surface. Me is methyl and OiPr is isopropoxo. InMe₂(OiPr) arrives as a monomer. Such compounds can form dimers or chains, and the energies leave out what it takes to part those.", "surface": "hydroxylated bixbyite In₂O₃(111), with 3.4 bridging OH per nm²", "molecules": ["InMe₂(OiPr), isopropoxodimethylindium", "CH₄, methane"], "series": [{"series": "on several surfaces: InMe₂(OiPr) monomer binds at X–H and loses Me as CH₄", "what_changes": "the surface", "here": "hydroxylated bixbyite In₂O₃(111), with 3.4 bridging OH per nm²"}, {"series": "on hydroxylated bixbyite In₂O₃(111), with 3.4 bridging OH per nm²: MMe₂(OiPr) binds at O–H and loses Me as CH₄", "what_changes": "the central atom M", "here": "In (monomer)"}, {"series": "on hydroxylated bixbyite In₂O₃(111), with 3.4 bridging OH per nm²: a precursor of In binds at O–H and loses Me as CH₄", "what_changes": "the rest of the precursor", "here": "InMe₂(OiPr) monomer"}], "method": {"slab": "The slab was cut from the bulk crystal, with 3 trilayers, of which the lowest is held. Water was split on it, at places that were sought with the learned potential PET-MAD and ranked in r²SCAN+rVV10. Its back has the same ending, which is held too. The cell has r²SCAN+rVV10's own lattice constants. For this record DFT relaxed all but the 49 held atoms of the slab's 138 (In₄₈H₁₂O₇₈), in a periodic cell of 14.32 by 14.32 Å at 120° (1.78 nm²) that is 27.5 Å high.", "dft": "Plane-wave PAW DFT in our DFT code, with a cutoff of 540 eV (around which the plane waves fade out), the Γ point alone, Gaussian smearing of 0.01 eV and a dipole correction. Each gas is one molecule in a box, at the same cutoff. Structures were converged on r²SCAN+rVV10's own forces, to 0.03 eV/Å unless a doubt says otherwise, by our optimiser, in which a learned potential only chooses the next point. Each energy is then a single point with a search for lower electronic states, magnetic ones included. The values in HSE06-D3(BJ), rev-vdW-DF2, RPBE and ωB97M-V are such single points on r²SCAN+rVV10's structures, and not those methods' own minima or saddles. RPBE has no dispersion term, so can put a state that dispersion binds, as it does a large adsorbed molecule, far too high.", "search": "Paths were searched with the potential PET-MAD (PET-MAD-S 1.6, learned from r²SCAN without spin), with D3(BJ) added. From 28 choices of reacting atoms it relaxed 288 poses with the bonds half made, tried to climb from 34 of them to saddles, and drove the bonds from 20 other starts, and found 37 paths, repeats included. The choices were of these sorts: at an OH bonded to two In, with that group's own hydrogen; at an OH bonded to three In, with that group's own hydrogen; at an OH bonded to three In, with the proton of a neighbour, an OH bonded to three In; at an OH bonded to three In, with the proton of a neighbour, an OH bonded to two In; at an OH bonded to two In, with the proton of a neighbour, an OH bonded to three In; at an O atom bonded to three In, with the proton of a neighbour, an OH bonded to two In; at an OH bonded to two In, with that group's own hydrogen, from a start that also touches an O atom bonded to four In; at an OH bonded to three In, with that group's own hydrogen, from a start that also touches an OH bonded to three In; and 2 more. A second learned potential made 192 further searches for saddles and relaxed 200 poses of the adsorbed gas. The path that is given began as the second potential's proposal. 10 of the lowest paths were then tried in DFT. The record gives one that runs downhill from the gas if there is one, and otherwise the lowest, preferring those without side reactions. Each saddle has a negative curvature in DFT, and was followed down on both sides. A lower path, or another reaction altogether, may exist. Any barrier between the gas and the path's start wasn't searched for in DFT.", "zero_point_terms": "They are harmonic, from the vibrations of 18 atoms at and around the reacting bonds, with all the others held. Each is for r²SCAN+rVV10's own states, and needn't suit a method whose value is between others. None is given for a value whose free molecule isn't wholly among those atoms.", "warnings": "The optimiser's points go through the program's interface for dynamics, which can warn of a trajectory's energy whenever the search jumps to an unrelated structure. A real change of electronic state at a given structure shows against its single point, and is then listed as a doubt."}, "known_errors": ["This sort of step missed our check against measurements. Against 4 measured apparent activation energies, of silanes with silica's OH and of water with Al–CH₃, with zero-point terms added, r²SCAN+rVV10 was off by 0.27 eV on average (31% of their mean size), and too low in 2. On the same structures the error was 0.26 eV (30%) in HSE06-D3(BJ), 0.28 eV (33%) in rev-vdW-DF2, 0.48 eV (56%) in RPBE. Of 5 differences over 0.3 eV between those cases, r²SCAN+rVV10 had the right sign in 3, and was off by 0.45 eV (55%) on average. One reference was measured in supercritical CO₂, and one is our slope through two measured rates. No barrier of a metal precursor, or on a nitride, was checked. As a rough test of energies, one molecule's ligand exchanges in r²SCAN+rVV10 released this share of a whole cycle's measured heat, which includes the film's condensation: 72% for Al₂O₃.", "In 97 random steps of this kind, searched with one potential, a second search with twice the tries found a path more than 0.1 eV lower, or one with no barrier, in 16, where barriers averaged 0.9 eV. Three slower ones hadn't ended, and neither search can find a mechanism that wasn't among its routes.", "On our structures, mostly of non-metals, VASP's single points repeated 133 of r²SCAN+rVV10's barriers to 0.008 eV on average (1% of their mean size), and 159 reaction energies to 0.012 eV (1%). A finer k-mesh moved such values by under 0.01 eV on average (under 1%), and by 0.17 eV at most.", "Energies are electronic ones, extrapolated to no smearing, with no zero-point, thermal or entropy terms and no spin–orbit coupling. They hold for this slab and coverage, and the slab's size wasn't varied for this case."], "reacting_bonds": {"site_and_mechanism": "at an OH bonded to two In, with the proton of a neighbour, an OH bonded to three In", "bonds_to_form": ["H134–C144", "In139–O130"], "bonds_to_break": ["O128–H134", "In139–C144"]}, "outcome": "Two saddles were found on the path.", "values": [{"quantity": "barrier", "definition": "The energy of saddle 1 less that of the adsorbed complex. It's the path's largest rise from a minimum to a later saddle. The path itself starts 0.37 eV above the latter, and no barrier between those two was calculated.", "eV": {"r²SCAN+rVV10": 1.54, "HSE06-D3(BJ)": 1.61, "rev-vdW-DF2": 1.41, "RPBE": 1.29, "ωB97M-V": 1.8}, "agreement": "The slab's 4 methods with dispersion span 0.39 eV, or 25% of r²SCAN+rVV10's value.", "zero_point_term_to_add_eV": {"r²SCAN+rVV10": -0.14}}, {"quantity": "saddle's energy from the gas", "definition": "The energy of saddle 1 less that of the reactants apart. It's negative where the saddle lies below the gas's level.", "eV": {"r²SCAN+rVV10": -1.25, "HSE06-D3(BJ)": -1.2, "rev-vdW-DF2": -0.83, "RPBE": 0.71, "ωB97M-V": -1.03}, "agreement": "The slab's 4 methods with dispersion agree on the sign, and span 0.42 eV, or 34% of r²SCAN+rVV10's value. RPBE, without dispersion, has the opposite sign to r²SCAN+rVV10."}, {"quantity": "reverse barrier", "definition": "The energy of saddle 1 less that of the path's end. It's the largest such rise on the way back from the path's end.", "eV": {"r²SCAN+rVV10": 1.38, "HSE06-D3(BJ)": 1.41, "rev-vdW-DF2": 1.33, "RPBE": 1.44, "ωB97M-V": 1.54}, "agreement": "The slab's 4 methods with dispersion span 0.21 eV, or 15% of r²SCAN+rVV10's value.", "zero_point_term_to_add_eV": {"r²SCAN+rVV10": -0.12}}, {"quantity": "adsorption energy", "definition": "The energy of the adsorbed complex less that of the reactants apart. It's negative where the gas binds, before it reacts. Only places near the reacting sites were searched.", "eV": {"r²SCAN+rVV10": -2.79, "HSE06-D3(BJ)": -2.81, "rev-vdW-DF2": -2.24, "RPBE": -0.58, "ωB97M-V": -2.83}, "agreement": "The slab's 4 methods with dispersion agree on the sign, and span 0.59 eV, or 21% of r²SCAN+rVV10's value. RPBE, without dispersion, has the same sign as r²SCAN+rVV10."}, {"quantity": "reaction energy", "definition": "The energy of the products apart less that of the reactants apart. It's negative where the step releases energy. The surface after was relaxed from this path's end, and may not be in its lowest form.", "eV": {"r²SCAN+rVV10": -2.42, "HSE06-D3(BJ)": -2.38, "rev-vdW-DF2": -1.99, "RPBE": -0.89, "ωB97M-V": -2.35}, "agreement": "The slab's 4 methods with dispersion agree on the sign, and span 0.43 eV, or 18% of r²SCAN+rVV10's value. RPBE, without dispersion, has the same sign as r²SCAN+rVV10."}, {"quantity": "reaction energy before anything leaves", "definition": "The energy of the path's end less that of the reactants apart.", "eV": {"r²SCAN+rVV10": -2.63, "HSE06-D3(BJ)": -2.61, "rev-vdW-DF2": -2.15, "RPBE": -0.72, "ωB97M-V": -2.57}, "agreement": "The slab's 4 methods with dispersion agree on the sign, and span 0.48 eV, or 18% of r²SCAN+rVV10's value. RPBE, without dispersion, has the same sign as r²SCAN+rVV10."}, {"quantity": "desorption energy of what leaves", "definition": "The energy of the products apart less that of the path's end. It includes the surface's relaxation afterwards, and no barrier to it was searched for.", "eV": {"r²SCAN+rVV10": 0.21, "HSE06-D3(BJ)": 0.23, "rev-vdW-DF2": 0.16, "RPBE": -0.17, "ωB97M-V": 0.23}, "agreement": "The slab's 4 methods with dispersion agree on the sign, and span 0.07 eV, or 33% of r²SCAN+rVV10's value. RPBE, without dispersion, has the opposite sign to r²SCAN+rVV10.", "zero_point_term_to_add_eV": {"r²SCAN+rVV10": -0.04}}], "rate_constants": {"about": "log₁₀ of rates in s⁻¹ over one saddle at one site, by harmonic transition-state theory. Each takes its method's energies, and r²SCAN+rVV10's quantum vibrations of the atoms that the zero-point terms cover, with those under 50 cm⁻¹ raised to that. The spread is that of the methods with dispersion. It isn't the whole error, since tunnelling, other paths, anharmonic motion and the other atoms' entropy are left out. None is given where a barrier is too low for the theory, or from a molecule that the method binds by under 3kT. They haven't been checked against measurements, and aren't rates of growth or etching.", "tables": [{"of": "From the adsorbed complex over saddle 1. The molecule can desorb instead, so this doesn't rank gases by how readily they react.", "rates": [{"celsius": 100, "log10_per_second": {"r²SCAN+rVV10": -5.7, "HSE06-D3(BJ)": -6.7, "rev-vdW-DF2": -3.9, "RPBE": -2.3, "ωB97M-V": -9.2}, "spread_in_decades": 5.3}, {"celsius": 200, "log10_per_second": {"r²SCAN+rVV10": -1.7, "HSE06-D3(BJ)": -2.4, "rev-vdW-DF2": -0.3, "RPBE": 1.0, "ωB97M-V": -4.4}, "spread_in_decades": 4.1}, {"celsius": 300, "log10_per_second": {"r²SCAN+rVV10": 1.0, "HSE06-D3(BJ)": 0.4, "rev-vdW-DF2": 2.1, "RPBE": 3.2, "ωB97M-V": -1.3}, "spread_in_decades": 3.4}, {"celsius": 400, "log10_per_second": {"r²SCAN+rVV10": 2.8, "HSE06-D3(BJ)": 2.3, "rev-vdW-DF2": 3.8, "RPBE": 4.7, "ωB97M-V": 0.9}, "spread_in_decades": 2.9}]}, {"of": "Backwards from the path's end over saddle 1. The molecule can desorb instead, so this doesn't rank gases by how readily they react.", "rates": [{"celsius": 100, "log10_per_second": {"r²SCAN+rVV10": -5.8, "HSE06-D3(BJ)": -6.2, "rev-vdW-DF2": -5.1, "RPBE": null, "ωB97M-V": -7.9}, "spread_in_decades": 2.8}, {"celsius": 200, "log10_per_second": {"r²SCAN+rVV10": -2.3, "HSE06-D3(BJ)": -2.6, "rev-vdW-DF2": null, "RPBE": null, "ωB97M-V": -4.0}}, {"celsius": 300, "log10_per_second": {"r²SCAN+rVV10": 0.0, "HSE06-D3(BJ)": -0.2, "rev-vdW-DF2": null, "RPBE": null, "ωB97M-V": -1.4}}, {"celsius": 400, "log10_per_second": {"r²SCAN+rVV10": null, "HSE06-D3(BJ)": 1.4, "rev-vdW-DF2": null, "RPBE": null, "ωB97M-V": 0.5}}]}]}, "notes": ["A separate search over sites and conformers found no product of this equation alone that lies more than 0.05 eV below this path's."], "states": {"about": "All of these are r²SCAN+rVV10's, unless a key names another method. An atom's number is its place in the cell, and a bonded neighbour is any atom within about 1.3 times the sum of the covalent radii, which at a saddle can be a mere contact. Energies count from the surface before the step, with any arriving gas far away. An imaginary wavenumber is from DFT's curvature along a direction that the optimiser's model gave, so its size is a lower limit. Stiff vibrations are the harmonic ones above 1300 cm⁻¹, of the atoms around the reacting bonds alone. A slab's gap and edges are those of the whole thin slab at its k-points, surface states and underside included, so they aren't the material's own. Where a molecule has no bound empty level, its LUMO is a state of its box. The dipole is the whole cell's, and is positive where its positive end is on top.", "in_order": [{"state": "the surface before the step", "is": "a minimum", "lengths_Å": {"O128–H134": 0.96}, "stiff_vibrations_per_cm": [3813, 3833], "bonded_neighbours_Å": {"O128": "H134 0.96, In108 2.28, In115 2.31, In105 2.43", "O130": "H138 0.96, In115 2.25, In109 2.29", "H134": "O128 0.96"}, "bader_charges_e": {"O128": -1.26, "O130": -1.25, "H134": 0.57}, "gap_eV": {"r²SCAN+rVV10": 1.77, "HSE06-D3(BJ)": 2.74}, "band_edges_from_the_vacuum_eV": {"r²SCAN+rVV10": {"highest_filled": -5.77, "lowest_empty": -4.0}, "HSE06-D3(BJ)": {"highest_filled": -6.43, "lowest_empty": -3.69}}, "dipole_e_Å": 0.02}, {"state": "the arriving gas", "is": "a molecule of InC₅H₁₃O", "lengths_Å": {"In139–C144": 2.14}, "bonded_neighbours_Å": {"In139": "O151 2.02, C144 2.14, C140 2.15", "C144": "H145 1.09, H146 1.09, H147 1.09, In139 2.14"}, "bader_charges_e": {"In139": 1.36, "C144": -0.36}, "homo_lumo_gap_eV": {"r²SCAN+rVV10": 4.51, "HSE06-D3(BJ)": 5.38}}, {"state": "the adsorbed complex", "is": "a minimum off the path, the lowest that was found with the gas whole, which may lie at another site", "energy_eV": -2.79, "lengths_Å": {"In139–C144": 2.17, "In139–O119": 2.16, "O151–In104": 2.21}, "bonded_neighbours_Å": {"In104": "O99 2.10, O101 2.19, O151 2.21, O96 2.22, O80 2.25, O119 2.25", "O119": "In139 2.16, In105 2.19, In110 2.21, In104 2.25", "In139": "O119 2.16, O151 2.18, C140 2.16, C144 2.17", "C144": "H146 1.09, H147 1.09, H145 1.09, In139 2.17", "O151": "C149 1.43, In139 2.18, In104 2.21"}, "bader_charges_e": {"In104": 1.96, "O119": -1.29, "In139": 1.47, "C144": -0.38, "O151": -1.23, "sum over the atoms from the gas": -0.02}, "gap_eV": {"r²SCAN+rVV10": 1.77, "HSE06-D3(BJ)": 2.74}, "dipole_e_Å": -0.03, "other_bonds_since_the_reactants": "In104–O151 and O119–In139 formed"}, {"state": "the path's start", "is": "a minimum", "energy_eV": -2.42, "lengths_Å": {"H134–C144": 2.6, "In139–O130": 2.17, "O128–H134": 0.96, "In139–C144": 2.16}, "other_bonds_since_the_reactants": "In104–O151 formed, and In109–O130 parted"}, {"state": "saddle 1", "is": "a saddle", "energy_eV": -1.25, "lengths_Å": {"H134–C144": 1.32, "In139–O130": 2.08, "O128–H134": 1.36, "In139–C144": 2.37}, "angles_deg": {"O128–H134–C144": 162, "In139–C144–H134": 77, "C144–In139–O130": 112}, "imaginary_wavenumber_per_cm": 1128, "bonded_neighbours_Å": {"O128": "In108 2.18, In115 2.24, In105 2.28", "O130": "H138 0.97, In139 2.08, In115 2.22", "H134": "C144 1.32", "In139": "O130 2.08, O151 2.08, C140 2.15, C144 2.37", "C144": "H146 1.09, H147 1.10, H145 1.10, H134 1.32, In139 2.37"}, "bader_charges_e": {"O128": -1.27, "O130": -1.25, "H134": 0.4, "In139": 1.62, "C144": -0.48}, "gap_eV": {"r²SCAN+rVV10": 1.78, "HSE06-D3(BJ)": 2.74}, "dipole_e_Å": 0.31, "other_bonds_since_the_reactants": "In104–O151 formed, and In109–O130 parted"}, {"state": "intermediate 1", "is": "a minimum", "energy_eV": -1.64, "lengths_Å": {"H134–C144": 1.11, "In139–O130": 2.05, "O128–H134": 2.26, "In139–C144": 2.73}, "other_bonds_since_the_reactants": "In104–O151 formed, and In109–O130 parted"}, {"state": "saddle 2", "is": "a saddle", "energy_eV": -1.63, "lengths_Å": {"H134–C144": 1.1, "In139–O130": 2.05, "O128–H134": 2.41, "In139–C144": 2.82}, "angles_deg": {"O128–H134–C144": 145, "In139–C144–H134": 61, "C144–In139–O130": 127}, "imaginary_wavenumber_per_cm": 32, "bonded_neighbours_Å": {"O128": "In108 2.15, In115 2.19, In105 2.22", "O130": "H138 0.97, In139 2.05, In115 2.27", "H134": "C144 1.10", "In139": "O151 2.04, O130 2.05, C140 2.13", "C144": "H146 1.09, H147 1.09, H145 1.10, H134 1.10"}, "bader_charges_e": {"O128": -1.28, "O130": -1.24, "H134": 0.0, "In139": 1.63, "C144": -0.11}, "gap_eV": {"r²SCAN+rVV10": 1.75, "HSE06-D3(BJ)": 2.72}, "dipole_e_Å": 0.61, "other_bonds_since_the_reactants": "In104–O151 formed, and In109–O130 parted"}, {"state": "the path's end", "is": "a minimum", "energy_eV": -2.63, "lengths_Å": {"H134–C144": 1.09, "In139–O130": 2.1, "O128–H134": 4.62, "In139–C144": 4.22}, "bonded_neighbours_Å": {"O128": "In139 2.13, In105 2.25, In108 2.27, In115 2.34", "O130": "H138 0.97, In139 2.10, In115 2.22", "H134": "C144 1.09", "In139": "O130 2.10, O128 2.13, O151 2.14, C140 2.14", "C144": "H147 1.09, H146 1.09, H134 1.09, H145 1.09"}, "bader_charges_e": {"O128": -1.3, "O130": -1.24, "H134": 0.01, "In139": 1.65, "C144": -0.01}, "gap_eV": {"r²SCAN+rVV10": 1.74, "HSE06-D3(BJ)": 2.71}, "dipole_e_Å": 0.08, "other_bonds_since_the_reactants": "In104–O151 and O128–In139 formed, and In109–O130 parted"}, {"state": "the surface after the step", "is": "a minimum", "lengths_Å": {"In139–O130": 2.11}, "stiff_vibrations_per_cm": [1450, 1456, 3049, 3143, 3152, 3757], "bonded_neighbours_Å": {"O128": "In139 2.14, In105 2.24, In108 2.27, In115 2.34", "O130": "H138 0.97, In139 2.11, In115 2.23", "In139": "O130 2.11, O151 2.14, O128 2.14, C140 2.14"}, "bader_charges_e": {"O128": -1.3, "O130": -1.24, "In139": 1.65}, "gap_eV": {"r²SCAN+rVV10": 1.74, "HSE06-D3(BJ)": 2.71}, "band_edges_from_the_vacuum_eV": {"r²SCAN+rVV10": {"highest_filled": -5.62, "lowest_empty": -3.88}, "HSE06-D3(BJ)": {"highest_filled": -6.3, "lowest_empty": -3.59}}, "dipole_e_Å": 0.12, "other_bonds_since_the_reactants": "In104–O151 and O128–In139 formed, and In109–O130 parted"}, {"state": "the leaving gas", "is": "a molecule of CH₄", "lengths_Å": {"H134–C144": 1.09}, "bonded_neighbours_Å": {"H134": "C144 1.09", "C144": "H147 1.09, H146 1.09, H145 1.09, H134 1.09"}, "bader_charges_e": {"H134": 0.0, "C144": 0.02}, "homo_lumo_gap_eV": {"r²SCAN+rVV10": 9.74, "HSE06-D3(BJ)": 10.18}}]}, "structures": {"about": "Positions in Å of the reacting groups and the atoms that hold them, with the vacuum along +z. The slab is periodic in its plane, so two bonded atoms may be printed a cell apart. The minima and saddles are r²SCAN+rVV10's.", "the path's start": "In104 2.07 9.11 14.11; In105 5.39 9.40 14.10; In108 7.19 12.39 14.20; In115 3.78 12.59 14.42; O128 5.58 11.41 15.35; O130 2.82 12.12 16.30; H134 5.54 11.28 16.30; H138 2.65 12.96 16.74; In139 2.61 10.46 17.67; C140 1.35 11.40 19.16; H141 0.51 11.89 18.67; H142 0.96 10.69 19.88; H143 1.93 12.15 19.70; C144 4.52 9.46 17.85; H145 4.46 8.75 18.67; H146 5.33 10.16 18.09; H147 4.76 8.91 16.94; C148 -0.77 9.40 17.22; C149 0.34 8.57 16.58; C150 0.77 7.42 17.47; O151 1.47 9.36 16.21; H152 -0.50 9.70 18.23; H153 -0.97 10.30 16.64; H154 -1.69 8.81 17.27; H155 -0.07 8.14 15.65; H156 1.17 7.80 18.42; H157 1.55 6.83 16.98; H158 -0.07 6.76 17.70", "saddle 1": "In104 2.10 9.10 14.05; In105 5.39 9.46 14.10; In108 7.13 12.34 14.27; In115 3.83 12.58 14.39; O128 5.48 11.38 15.32; O130 2.75 12.31 16.31; H134 5.16 10.67 16.44; H138 2.95 13.15 16.74; In139 2.96 10.60 17.47; C140 2.65 10.83 19.59; H141 1.77 11.44 19.77; H142 2.51 9.85 20.06; H143 3.52 11.31 20.03; C144 5.16 9.75 17.39; H145 4.55 8.85 17.52; H146 5.50 10.11 18.36; H147 6.02 9.30 16.86; C148 -0.35 9.75 17.47; C149 0.58 8.80 16.74; C150 1.03 7.63 17.59; O151 1.72 9.50 16.22; H152 0.13 10.14 18.38; H153 -0.65 10.58 16.83; H154 -1.26 9.22 17.78; H155 0.04 8.40 15.87; H156 1.57 7.98 18.47; H157 1.68 6.97 17.01; H158 0.17 7.05 17.94", "saddle 2": "In104 2.09 9.09 14.02; In105 5.40 9.50 14.15; In108 7.11 12.34 14.29; In115 3.85 12.56 14.38; O128 5.46 11.40 15.29; O130 2.69 12.32 16.31; H134 5.27 9.96 17.22; H138 2.99 13.14 16.72; In139 2.89 10.62 17.44; C140 3.16 10.79 19.55; H141 2.39 11.45 19.95; H142 3.07 9.81 20.01; H143 4.14 11.21 19.75; C144 5.13 8.93 17.57; H145 4.21 8.47 17.19; H146 5.19 8.87 18.65; H147 5.94 8.38 17.07; C148 -0.31 9.79 17.55; C149 0.56 8.83 16.77; C150 0.99 7.61 17.57; O151 1.70 9.50 16.22; H152 0.22 10.15 18.45; H153 -0.59 10.65 16.94; H154 -1.22 9.31 17.90; H155 -0.02 8.48 15.90; H156 1.58 7.92 18.44; H157 1.59 6.94 16.95; H158 0.12 7.06 17.93", "the path's end": "In104 2.13 9.14 14.06; In105 5.43 9.43 14.08; In108 7.11 12.33 14.29; In115 3.79 12.62 14.34; O128 5.41 11.27 15.36; O130 3.08 12.55 16.44; H134 6.07 7.28 17.60; H138 3.44 13.40 16.72; In139 4.05 10.74 16.91; C140 4.85 10.15 18.80; H141 4.86 11.01 19.47; H142 4.25 9.35 19.23; H143 5.87 9.79 18.65; C144 5.13 6.76 17.79; H145 4.35 7.27 17.22; H146 4.90 6.78 18.85; H147 5.21 5.74 17.43; C148 0.97 10.58 18.08; C149 1.15 9.56 16.98; C150 1.35 8.15 17.51; O151 2.24 9.92 16.12; H152 1.82 10.56 18.77; H153 0.87 11.58 17.67; H154 0.07 10.35 18.67; H155 0.25 9.58 16.35; H156 2.24 8.10 18.15; H157 1.48 7.43 16.69; H158 0.49 7.83 18.11"}, "run_times": ["search for the step's paths with the learned potential PET-MAD and D3(BJ) (158 atoms): 7,407 s on 16 vCPUs (AMD EPYC).", "first guesses at the step's saddles with the learned potential PET-MAD and D3(BJ) (158 atoms): 841 s on 16 vCPUs (AMD EPYC).", "searches for saddles and their ends with a learned potential, and not DFT, 3 runs (158 atoms): 30 to 356 s each on one shared H100.", "turning groups about their bonds, with no energies: 4 s on 4 vCPUs (AMD EPYC).", "relaxations with a learned potential, and not DFT, 2 runs (153 to 158 atoms): 40 to 46 s each on one shared H100.", "checks of the proposed structures with the learned potential PET-MAD and D3(BJ), 2 runs (158 atoms): 56 to 355 s each on 8 vCPUs (AMD EPYC, Intel Xeon).", "r²SCAN+rVV10 relaxation in our DFT code, with the learned potential PET-MAD choosing the steps, 10 runs (138 to 158 atoms): 72 to 392 s each on 16 vCPUs (AMD EPYC, Intel Xeon).", "r²SCAN+rVV10 single point in our DFT code, with a search for lower electronic states, 15 runs (138 to 158 atoms): 74 to 335 s each on 16 vCPUs (AMD EPYC, AMD EPYC 9755, Intel Xeon, Intel Xeon 6975P-C).", "r²SCAN+rVV10 relaxation of a molecule in our DFT code, with the learned potential PET-MAD choosing the steps, 3 runs (5 to 20 atoms): 15 to 48 s each on 8 vCPUs (AMD EPYC).", "r²SCAN+rVV10 single point of a molecule in our DFT code, with a search for lower electronic states, 3 runs (5 to 20 atoms): 17 to 38 s each on 8 vCPUs (AMD EPYC, AMD EPYC 9755).", "r²SCAN+rVV10 search for saddles and their ends in our DFT code, with the learned potential PET-MAD choosing the steps (158 atoms): 4,827 s on 16 vCPUs (AMD EPYC).", "search for the lowest product with the learned potential PET-MAD and D3(BJ) (158 atoms): 814 s on 16 vCPUs (AMD EPYC).", "rev-vdW-DF2 single point of a molecule in our DFT code, with a search for lower electronic states, 2 runs (5 to 20 atoms): 32 to 54 s each on 8 vCPUs (AMD EPYC 9755, Intel Xeon).", "RPBE single point of a molecule in our DFT code, with a search for lower electronic states, 2 runs (5 to 20 atoms): 7 to 16 s each on 8 vCPUs (AMD EPYC).", "HSE06-D3(BJ) single point of a molecule in our DFT code, with a search for lower electronic states (20 atoms): 12 s on one H100.", "ωB97M-V single point of a molecule in our DFT code, with a search for lower electronic states (20 atoms): 15 s on one H100.", "HSE06-D3(BJ) single point of a molecule in our DFT code, with a search for lower electronic states (5 atoms): 11 s on 8 vCPUs (AMD EPYC).", "ωB97M-V single point of a molecule in our DFT code, with a search for lower electronic states (5 atoms): 32 s on 8 vCPUs (AMD EPYC).", "rev-vdW-DF2 single point in our DFT code, with a search for lower electronic states (138 atoms): 68 s on 16 vCPUs (AMD EPYC).", "RPBE single point in our DFT code, with a search for lower electronic states (138 atoms): 53 s on 16 vCPUs (AMD EPYC).", "HSE06-D3(BJ) single point in our DFT code, with a search for lower electronic states (138 atoms): 20 s on one H200.", "ωB97M-V single point in our DFT code, with a search for lower electronic states (138 atoms): 40 s on one H200.", "rev-vdW-DF2 single points on 5 structures in our DFT code, with a search for lower electronic states (158 atoms): 365 s on 16 vCPUs (AMD EPYC).", "RPBE single points on 5 structures in our DFT code, with a search for lower electronic states (158 atoms): 362 s on 16 vCPUs (Intel Xeon 6975P-C).", "HSE06-D3(BJ) single points on 5 structures in our DFT code, with a search for lower electronic states (158 atoms): 149 s on one H100.", "ωB97M-V single points on 5 structures in our DFT code, with a search for lower electronic states (158 atoms): 205 s on one H100.", "r²SCAN+rVV10 force constants by finite differences in our DFT code, 6 runs (138 to 158 atoms): 649 to 4,581 s each on 16 vCPUs (AMD EPYC, Intel Xeon, Intel Xeon 6975P-C).", "r²SCAN+rVV10 force constants by finite differences in our DFT code, 2 runs (5 to 20 atoms): 164 to 994 s each on 8 vCPUs (Intel Xeon)."]}